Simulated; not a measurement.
{"formula": "Ge", "space_group": "P6_3/mmc", "property": "self-trapping of a carrier as a small polaron", "of": {"carrier": "hole"}, "method": {"name": "r²SCAN supercell at one k-point, searched from several distortions in PBEsol, with the carrier's self-interaction avoided by taking its energy from an orbital of the distorted, neutral cell and its forces from a run with a twentieth of it", "program": "VASP 6.6.1, with our DFT code for the permittivities", "known_error": "In 34 cases in oxides and halides, of which only three were free holes, it agreed with measurement on whether a carrier traps itself."}, "caution": "The crystal's structure or ground state is in some doubt; see the notes after the results.", "values": {"trapping_energy_eV": 0.0}, "structure": {"cell": {"a": 4.004, "c": 13.144}, "sites": [["Ge", "4e", 0, 0, 0.0932], ["Ge", "4f", "1/3", "2/3", 0.1559]], "relaxed_in": "r²SCAN", "starting_structure": "a calculated one from the Materials Project"}, "ground_state": {"method": "r²SCAN", "program": "our DFT code", "energy_above_hull_meV_per_atom": 8, "magnetic_order": "none"}, "notes_on_the_results": {"notes": ["The supercell has 56 atoms, and its images lie 10.6 Å apart. In that cell, at one mean-value k-point, away from Γ, VASP relaxed four starting distortions with PBEsol, in which none bound the hole, and then the likeliest of them with r²SCAN. In r²SCAN, at that k-point, the undistorted cell's highest filled orbital is 100% on Ge, counting only what lies within spheres about the atoms.", "No self-trapped hole was found. From the likeliest starting structure it spread too far to count as localised in both functionals, even when the forces that it exerts on the atoms were artificially increased. So the trapping energy is given as 0. A large polaron, wider than the cell, isn't ruled out.", "The remaining notes are on the crystal's structure and ground state.", "Another structure of this formula, a measured one (COD 9011999) in space group Fd-3m, lies 7 meV per atom below the crystal.", "In r²SCAN, a gap as narrow as this crystal's is often half the real one, or less."]}, "run_times": {"this_property": ["Our DFT code, r²SCAN single point (8 atoms, 72 k-points): 5 s on 4 vCPUs (AMD EPYC).", "Our DFT code, r²SCAN DFPT permittivity and Born charges with their ground state (8 atoms, 72 k-points): 4.7 min on 4 vCPUs (AMD EPYC).", "Our DFT code, r²SCAN DFPT Γ-point phonons with their ground state (8 atoms, 72 k-points): 3.4 min on 16 vCPUs (AMD EPYC)."]}}